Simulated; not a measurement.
{"formula": "FeNb2O6", "space_group": "Pbcn", "property": "barrier to an ion's migration", "of": {"ion": "Fe", "charge": 2, "mechanism": "interstitial", "path": "the easiest"}, "method": {"name": "r²SCAN+U (U = 2.5 eV on Fe) in a supercell, on paths from nudged elastic bands in the learned potential PET-OMat", "program": "The DFT code, with UPET 0.3.1 and ASE 3.30 for the paths", "known_error": "For insulators' own interstitials we have compared only four barriers with measurements, and plain r²SCAN was 0.2 to 0.4 eV too low for F in three fluorites, and 0.06 for Ag in AgBr; the highest of those barriers is about 1.0 eV; none of those tests was on a magnet."}, "notes": ["Those differ slightly, which adds to the error of any difference between the runs, and can by itself fail a check.", "The barrier is the least energy, above the lowest form of one isolated interstitial, at which the hops that were found join into an endless path. The energy to make the interstitial, its binding to other defects, and zero-point motion are left out.", "The potential's own figures, the hops' lengths and the size corrections come from structures that the learned potential PET-OMat relaxed and DFT didn't. The potential was trained on PBE, and has no notion of charge.", "Each energy has its own size correction, for the strain between the defect and its periodic copies, which the potential finds in a cell of 288 atoms.", "The search follows a limited number of forms and hops, and can miss a lower path.", "Fixed settings of the search for hops, unless a run says otherwise: BFGS relaxes the defect's forms to 0.015 eV/Å or for 150 steps, whichever comes first. Each hop is first relaxed halfway along, in up to 5 of the roomiest ways past the atoms in between. Only hops that may bear on a barrier, and a few more, get a band, by one of those ways. Another way gets one only if its middle lies below that band's top, so a lower way can be missed. A band starts with 5 to 9 images between its ends, and has springs of 1 eV/Å² and the improved tangent. FIRE moves it to 0.3 eV/Å or for 25 steps, and then, with its top image climbing and looser limits for the others, to 0.04 eV/Å or for 80 steps. A band that passes a resting place is split there. A top image that hasn't settled is then moved on its own, by BFGS. A hop is given up if its ends relax to other places, if over 0.12 eV/Å is left on its top image, or if an atom jumps over 2.2 Å between images. In a larger cell BFGS relaxes each form and saddle to 0.01 eV/Å or for 110 steps, with a saddle kept from moving along its unstable mode, or along its band if none is found. It counts as lost there if its fastest atom's distance to one of its 4 nearest neighbours changes by over 0.3 Å. Any band still running 120 minutes into the search is stopped, and so is any relaxation at 180 minutes.", "Fixed settings of the denser bands in PET-OMat: up to 12 hops that still have no saddle, and may decide the easiest path or the barrier that was asked for, get such bands from two starts, and keep the lower. Those have 7 to 35 images between their ends, whatever number the run has set, and springs of 5 eV/Å². FIRE moves them whole for up to 250 steps, and only then do their top images climb, by BFGS. They are given up 220 minutes into the search, and in this potential the search's other two limits on time are 180 minutes longer than usual.", "Fixed settings of DFT's correction of a hop: it takes up to 10 quasi-Newton steps, which start from the potential's force constants and move no atom over 0.2 Å. They end once the next is predicted to change the energy by under 0.02 eV, or 0.06 after the last that is allowed, and that change is added. A saddle whose first forces reach 0.15 eV/Å (rms) is also tested by a step off it, if any step is left.", "The remaining notes are on the crystal's structure and ground state.", "In our tests on oxides, the gap in r²SCAN with a U missed measured ones by 0.5 eV on average, and was about as often too wide as too narrow.", "r²SCAN+U can choose the wrong magnetic order, or give one to a crystal that really has none."], "caution": "Some of these results are doubtful; see the notes after them.", "values": {"barrier_eV": 1.01, "path_crosses_the_crystal": "along c", "hops_calculated_in_DFT": [{"between": "form A and form A", "length_Å": 2.78, "direction": "in the bc plane", "saddle_above_the_lowest_form_eV": 1.01}], "energy_above_the_lowest_form_eV": {"form A": 0.0, "form B": 0.23}, "neighbours_of_the_moving_ion": {"at_the_limiting_saddle": "2 O at 1.85 Å, 2 more O at 2.30 Å and 2 Fe at 2.51 Å", "nearest_other_atom_there": "O at 2.52 Å", "nearest_O_there_had_they_not_moved": "1.55 Å"}, "size_correction_in_the_barrier_eV": -0.01, "by_the_learned_potential_alone": {"barrier_eV": 1.28, "energies_along_the_limiting_hop_without_size_correction_eV": [0.0, 0.58, 1.19, 1.3, 1.22, 0.63, 0.01], "limiting_hop_bows_by_Å": 0.0}}, "structure": {"cell": {"a": 14.284, "b": 5.765, "c": 5.051}, "sites": [["Fe", "4c", 0, 0.168, 0.25], ["Nb", "8d", 0.1607, 0.3171, 0.7453], ["O", "8d", 0.0807, 0.1155, 0.8985], ["O", "8d", 0.0966, 0.3987, 0.4234], ["O", "8d", 0.2444, 0.3736, 0.0724]], "relaxed_in": "r²SCAN+U (U = 2.5 eV on Fe)", "starting_structure": "a measured one from the Crystallography Open Database"}, "ground_state": {"method": "r²SCAN+U", "program": "dft", "energy_above_hull_meV_per_atom": 0, "magnetic_order": "antiferromagnetic", "kind_of_order_is_decided_in_this_method": false}, "notes_on_the_results": {"notes": ["The supercell has 72 atoms and repeats every 7.7 Å, with the crystal's lattice held. The interstitial is made by adding Fe²⁺, against a uniform background charge, so no polaron goes with it.", "As the potential relaxes it, without DFT, the interstitial can rest in several forms. Form A is at (0.00, 0.60, 0.25), with 6 O at 2.02 to 2.06 Å, 2 Nb at 2.60 Å and 3 Fe at 2.68 to 2.90 Å. Form B, which is 0.12 eV higher, is at (0.17, 0.11, 0.25), with 6 O at 2.00 to 2.04 Å, 4 Nb at 2.64 to 2.86 Å and 1 Fe at 2.63 Å.", "The supercell's net moment is 4.0 μB with the interstitial at rest, and 4.0 at the saddle, where the moving Fe has 3.1. Each form and saddle was first relaxed from one pattern of spins. Its electrons were then converged afresh on the relaxed structure, by a repeat that was mostly in another build of the DFT code. Where Fe lay off the lattice's sites, the electrons were also started from each high-spin filling of that ion's 3d orbitals. Those fillings and the repeat were tried on the potential's structure too, if relaxing had moved an atom by over 0.1 Å. Any cell whose spins had changed on the way, with a rise in energy, was also started from its earlier spins. Where any of those runs lay over 0.015 eV lower, the cell was relaxed anew from that state, and the lower result was kept. Such electronic states lowered 1 saddle, by 0.86 eV. For a cell that was relaxed anew, any steps and moves that these notes give are those of its last relaxation alone. In relaxing a saddle anew, the steps went on while its estimated force constants (the potential's, updated by DFT's forces) had a second negative curvature and the next step would move an atom by over 0.1 Å. The 3d orbitals of the ions on the lattice's sites were started from only one filling, and other states of the spins or orbitals could still shift the barrier. Hops that differ only in the spins of their two sites count as one, so another of them may be lower.", "On the potential's interstitial and saddle, r²SCAN+U found forces of 0.22 eV/Å (rms). Relaxing them in r²SCAN+U moved atoms by up to 0.08 Å. That took 1 step for the interstitial and 1 step for the saddle.", "Of 24 candidate hops, the potential has a finished band for 21. The search dropped 1 of the 24 beforehand, for lying over about 5 eV halfway or for sliding to another resting place. With no correction for the cell's size, it has the limiting hop's top at 1.30 eV. The lowest hops that this calculation left to the potential are one from form B to form B, in which 2 atoms move together, by 2.39 and 2.39 Å, with its top at 1.90 eV; one from form A to form B, in which 2 atoms move together, by 2.49 and 2.39 Å, at 1.94 eV; one from form B to form B, of 2.83 Å along ⟨012⟩, at 2.00 eV. Those with no finished band include one from form B to form B, in which 2 atoms move, by 3.83 and 3.80 Å, whose roughly relaxed middle lies at 1.39 eV.", "By the potential alone, on structures that it relaxed and with its size corrections, joining hops into one network in the bc plane takes 0.66 eV more than its own easiest path. The network's highest saddle has no such correction, and can be 0.2 eV off, or more if it was lost in the larger cell by sliding towards a lower way.", "Joining hops into one network in all three directions takes 2.96 eV without a size correction, by a calculation that rests partly on structures which only the potential relaxed.", "For such a defect a potential can be much farther from DFT than for a simple ion in a salt. To the potential this lattice is squeezed, with a mean pressure of 6.4 GPa, which can shift its own values. PET-OMat learned the oxides and fluorides of Fe with a Hubbard U. PET-OMat takes no spins as input, and learned mostly from parallel ones.", "In the supercell the potential has 1.30 eV for the saddle that limits its own easiest path, and on the same structures, with no atom moved, a second potential, MACE-MPA-0, has 1.01 eV.", "The remaining notes are on the crystal's structure and ground state.", "The magnetic order is undecided, since the lowest states are too close to rank with confidence.", "The gap depends on the order: in r²SCAN+U and on the same k-points, another state, with a net moment of 4.0 μB per formula unit, has a gap that is 0.11 eV narrower."]}, "run_times": {"this_property": ["The learned potential PET-OMat, relaxations and nudged elastic bands for an interstitial's hops, then single points of the smaller cell in MACE-MPA-0 (73 atoms, at least 21 paths, minima and saddles relaxed again with 289 atoms): 1.8 h on 16 vCPUs (Intel Xeon).", "The learned potential PET-OMat, finite-difference Hessian to precondition DFT's steps, 3 runs (73 atoms): 50 to 58 s each on 4 vCPUs (AMD EPYC), summing to 2.8 min.", "r²SCAN+U single point, with its SCF unconverged, 11 runs (73 atoms, 1 k-point, spin-polarised, charged cell): 8.4 to 11 min each on 4 vCPUs, summing to 1.8 h.", "r²SCAN+U single point, 25 runs (73 atoms, 1 k-point, spin-polarised, charged cell): 4.2 to 11 min each on 16 vCPUs, summing to 2.8 h.", "r²SCAN+U single point, 5 runs (73 atoms, 1 k-point, spin-polarised, charged cell): 2.4 to 3.6 min each on 4 vCPUs, summing to 15 min.", "r²SCAN+U single point, 13 runs (73 atoms, 1 k-point, spin-polarised, charged cell): 46 s to 2.6 min each on 16 vCPUs (Intel Xeon), summing to 16 min.", "Together these used 86 vCPU-hours."]}}